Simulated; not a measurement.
{"material": "amorphous SiO₂/largely crystalline HfO₂ with an oxide layer of 50% Al and 50% Eu", "family": "dipole layers between amorphous silica and largely crystalline hafnia", "design": {"dopant": "Eu", "codopant": "Al", "share": 50}, "added_cations_1e14_per_cm2": {"Al": 3.63, "Eu": 3.63}, "method": "Learned potentials made this structure. NEP89 quenched the two films, and PET-MAD relaxed them, and then, with every mass set to 25 u, melted the middle of the stack at 5000 K, held it at 3200 K for 4.5 ps, cooled it to 1400 K in 9 ps and then to 100 K, and relaxed it. r²SCAN in VASP at 420 eV (PAW, Γ point, dipole correction) then relaxed it for up to 12 steps, towards 0.12 eV/Å. Atoms tagged 0 stayed where the potentials put them, and those tagged 2 moved as one body. A threshold shift is the vacuum step of a blank, which is the same stack with a layer of HfO₂, less this stack's. The learned potential is poor for open 4f shells, so it melted Y in place of Eu, and only the DFT relaxation tells the two apart. There Eu is trivalent, with its 4f electrons held in the core, so their levels are left out of the gap. Our DFT code has no PAW file of Eu, Gd or Yb with 4f in the core, so VASP calculated these cells. The undoped ones are our DFT code's.", "check_against_measurements": "This method missed its check: for six elements, differences between mean shifts were 0.32 V off, where 0.25 was allowed and predicting no change gives 0.44. That supports a large change's direction, and not its size. The other quantities are unchecked. Measured with Al alone, in other stacks: +40 mV for each 10¹⁴/cm² (Suarez-Segovia et al., IEEE Electron Device Letters), and +0.12 V for 0.56 nm of its oxide (Zheng et al., IEEE Transactions on Electron Devices, 2022). No measured shift was compared for Eu.", "limits": "There is no silicon channel, gate metal or fixed charge, and the layer was put at the interface by hand. The potentials have no explicit long-range electrostatics. PET-MAD's energies favour large dipoles more than r²SCAN's do, so it probably exaggerates differences between layers. The slab's free faces can set its gap. The melt's height is fixed by an assumed volume for each oxide, which the added thickness mostly repeats.", "note": "This is one small glass. Its step scatters from glass to glass by 0.6 to 1.2 V, depending on the layer, so only the mean of many is a prediction. A state's shares are of its weight inside VASP's PAW spheres, and another division would give other shares.", "zero_of_the_shifts": "The blank only adds HfO₂ to HfO₂, which should shift nothing, yet its vacuum step lies 0.26 ± 0.05 V from that of the stack with no layer, for an unknown cause. So the zero of these shifts is unsure by about that much, and those from the blank were mostly more negative than the measured ones. This layer's mean shift is negative from the blank and positive from the stack with no layer, so the calculation doesn't show which way it moves a threshold.", "threshold_shift_of_all_cells_V": {"mean": -0.202, "standard_error": 0.072, "cells": 128, "mean_from_the_stack_with_no_layer": 0.062}, "r2SCAN": {"vacuum_step_hafnia_less_silica_eV": -0.665, "slab_gap_eV": 3.629, "highest_filled_state_shares": {"O": 0.94, "Si": 0.0, "Hf": 0.06, "Al": 0.0, "Eu": 0.0}, "lowest_empty_state_shares": {"O": 0.21, "Si": 0.02, "Hf": 0.21, "Al": 0.01, "Eu": 0.55}, "threshold_shift_V": -0.855, "largest_force_left_eV_per_angstrom": 0.359, "dopants": {"Al": {"effective_coordination_number": 4.53, "oxygen_bond_angstrom": 1.815, "share_of_its_oxygens_on_Si": 0.13, "share_of_its_oxygens_on_Hf": 0.8}, "Eu": {"effective_coordination_number": 5.1, "oxygen_bond_angstrom": 2.305, "share_of_its_oxygens_on_Si": 0.28, "share_of_its_oxygens_on_Hf": 0.72}}, "Si_O_Si_bridges": 44, "oxygens_on_one_Si": 8, "O_O_bonds": 0}, "structure_from_the_learned_potentials": {"cell_angstrom": [10.5, 10.5, 29.0], "elements": "O Si O Si O O O Si O O Si Si O O Si Si O Si O Si O O O O O O Si O O Si Si O Si O O O O O O O O O Si O Si Si Si Si O O O O O O O O Si Si O O O O Si Si O O Si O O O O Si O O Hf O Hf O O O O O O O Hf Hf O Hf O O O O O O O O O O O Hf O Hf O O O Hf Hf O Hf O Hf O O O O Hf O O O O O Hf Hf Hf O Hf O Hf O O O O O Hf Hf O Hf Hf Hf O Hf O Hf O O O O Al Eu O Eu O Al O Al O O Eu O Al O O Eu O", "tags": "10011010111001110001011000111001110010000001100101111000100010110011111012112111111111122212211122222221211122212221212122211111222121122221112211111111111111111111", "positions_angstrom": [[6.979, 9.941, 13.216], [8.084, 5.656, 6.6], [2.458, 1.23, 7.796], [2.594, 3.538, 11.363], [4.471, 6.224, 9.909], [4.621, 7.228, 5.505], [2.376, 3.149, 9.828], [8.967, 0.831, 7.184], [5.365, 6.372, 12.441], [5.673, 8.505, 10.669], [5.373, 2.557, 11.2], [7.81, 8.662, 6.801], [7.625, 8.585, 8.434], [9.541, 4.435, 10.25], [4.795, 5.398, 11.254], [6.596, 9.242, 9.609], [8.011, 5.58, 8.228], [2.859, 3.557, 5.767], [8.404, 7.239, 6.273], [10.18, 4.65, 11.739], [5.014, 1.647, 7.242], [4.149, 7.355, 17.082], [0.668, 1.536, 13.377], [6.356, 9.006, 6.169], [0.539, 3.223, 7.964], [4.599, 8.04, 7.968], [7.413, 0.458, 12.032], [1.098, 3.822, 11.937], [6.382, 7.73, 14.47], [5.016, 5.669, 5.919], [3.93, 6.607, 8.394], [7.484, 10.341, 10.546], [1.296, 7.395, 9.299], [5.779, 4.134, 11.22], [9.648, 1.973, 6.235], [4.716, 5.544, 7.497], [0.498, 0.459, 10.841], [10.43, 6.488, 8.952], [6.643, 5.344, 5.835], [5.637, 10.237, 8.758], [2.336, 6.854, 8.152], [2.965, 3.714, 7.378], [6.07, 1.26, 8.389], [8.93, 0.974, 12.438], [5.279, 6.613, 14.074], [10.417, 3.417, 6.446], [4.815, 8.59, 6.439], [9.245, 7.466, 11.514], [9.85, 0.458, 8.478], [8.246, 6.686, 10.503], [9.644, 8.832, 10.705], [3.804, 2.432, 11.712], [2.09, 7.451, 10.7], [3.967, 4.629, 5.172], [7.546, 1.38, 7.742], [0.984, 8.976, 9.044], [7.593, 8.625, 13.918], [3.644, 0.997, 6.654], [3.87, 9.921, 6.224], [9.304, 4.615, 6.215], [6.351, 1.696, 12.187], [1.226, 3.705, 5.463], [9.054, 5.764, 9.428], [0.038, 0.418, 12.393], [8.76, 9.914, 6.396], [3.258, 1.998, 5.407], [10.396, 9.95, 9.686], [2.187, 1.651, 15.858], [5.736, 2.156, 9.689], [9.171, 4.0, 12.826], [10.335, 6.288, 11.932], [2.073, 2.758, 8.33], [8.094, 1.801, 15.211], [3.186, 9.144, 22.006], [9.582, 2.584, 14.106], [8.381, 8.034, 20.175], [1.433, 8.03, 22.292], [0.749, 0.112, 19.005], [6.65, 9.051, 17.518], [3.457, 1.286, 18.181], [9.851, 2.088, 17.722], [10.409, 3.752, 15.401], [5.089, 2.702, 20.044], [4.565, 3.539, 17.127], [3.291, 2.968, 19.169], [3.033, 7.56, 19.173], [5.761, 10.258, 19.594], [10.184, 0.116, 23.395], [8.433, 4.214, 23.821], [4.932, 4.214, 23.828], [5.506, 5.431, 15.165], [8.435, 1.408, 23.77], [1.436, 9.468, 23.818], [4.852, 7.764, 19.997], [1.594, 7.065, 17.554], [3.301, 5.355, 18.758], [10.183, 9.144, 22.005], [8.432, 9.466, 23.821], [4.933, 6.657, 23.771], [3.185, 5.364, 23.397], [10.181, 1.367, 21.81], [3.186, 0.113, 23.397], [1.431, 6.658, 23.764], [8.394, 2.671, 20.156], [1.43, 1.41, 23.767], [10.142, 1.763, 19.686], [10.076, 9.037, 19.66], [6.589, 6.191, 18.123], [6.684, 0.114, 23.397], [3.186, 3.894, 22.006], [8.432, 2.778, 22.295], [3.167, 9.35, 18.228], [6.68, 3.895, 22.007], [3.185, 1.367, 21.815], [4.934, 9.465, 23.824], [4.979, 5.56, 17.153], [6.678, 6.618, 21.815], [0.6, 7.593, 15.181], [6.681, 9.146, 22.005], [1.465, 2.721, 20.066], [10.183, 6.616, 21.81], [8.432, 8.029, 22.294], [6.682, 5.363, 23.399], [2.604, 7.493, 15.709], [6.566, 1.376, 17.665], [1.821, 0.192, 17.241], [8.701, 0.202, 19.387], [5.008, 10.266, 17.748], [1.436, 4.216, 23.82], [3.185, 6.617, 21.813], [4.937, 1.408, 23.773], [5.017, 0.376, 15.705], [8.435, 6.655, 23.765], [3.427, 0.662, 14.47], [6.661, 7.911, 19.172], [10.185, 3.892, 22.006], [4.934, 8.027, 22.296], [1.435, 2.778, 22.293], [10.185, 5.364, 23.394], [1.339, 8.072, 20.11], [6.741, 1.482, 19.739], [4.085, 2.652, 14.613], [4.933, 2.777, 22.297], [6.682, 1.369, 21.813], [0.192, 9.522, 13.16], [2.761, 5.231, 15.993], [0.094, 10.363, 16.126], [10.418, 9.189, 14.824], [9.848, 6.804, 16.759], [3.792, 7.303, 14.082], [6.011, 2.336, 15.709], [8.45, 7.778, 12.87], [1.878, 5.282, 17.622], [9.523, 8.516, 17.854], [3.072, 3.313, 15.986], [1.928, 3.448, 17.508], [3.498, 10.125, 12.846], [8.523, 0.095, 17.002], [0.059, 5.051, 17.783], [0.154, 3.441, 17.06], [3.326, 4.926, 11.74], [8.623, 8.964, 15.145], [3.783, 8.336, 11.727], [2.599, 9.538, 15.637]]}, "structure_after_r2SCAN": {"cell_angstrom": [10.5, 10.5, 29.0], "elements": "O Si O Si O O O Si O O Si Si O O Si Si O Si O Si O O O O O O Si O O Si Si O Si O O O O O O O O O Si O Si Si Si Si O O O O O O O O Si Si O O O O Si Si O O Si O O O O Si O O Hf O Hf O O O O O O O Hf Hf O Hf O O O O O O O O O O O Hf O Hf O O O Hf Hf O Hf O Hf O O O O Hf O O O O O Hf Hf Hf O Hf O Hf O O O O O Hf Hf O Hf Hf Hf O Hf O Hf O O O O Al Eu O Eu O Al O Al O O Eu O Al O O Eu O", "tags": "10011010111001110001011000111001110010000001100101111000100010110011111012112111111111122212211122222221211122212221212122211111222121122221112211111111111111111111", "positions_angstrom": [[6.921, 10.006, 13.146], [8.084, 5.656, 6.6], [2.458, 1.23, 7.796], [2.588, 3.571, 11.355], [4.471, 6.271, 9.908], [4.621, 7.228, 5.505], [2.356, 3.149, 9.828], [8.967, 0.831, 7.184], [5.254, 6.439, 12.494], [5.71, 8.541, 10.703], [5.391, 2.634, 11.156], [7.81, 8.662, 6.801], [7.625, 8.585, 8.434], [9.539, 4.429, 10.245], [4.769, 5.473, 11.272], [6.615, 9.259, 9.616], [8.011, 5.58, 8.228], [2.859, 3.557, 5.767], [8.404, 7.239, 6.273], [10.151, 4.619, 11.754], [5.014, 1.647, 7.242], [3.847, 7.593, 16.936], [0.777, 1.497, 13.329], [6.356, 9.006, 6.169], [0.539, 3.223, 7.964], [4.599, 8.04, 7.968], [7.418, 0.53, 11.996], [1.093, 3.835, 11.933], [6.309, 7.804, 14.463], [5.016, 5.669, 5.919], [3.93, 6.607, 8.394], [7.503, 10.405, 10.51], [1.287, 7.39, 9.293], [5.772, 4.215, 11.228], [9.648, 1.973, 6.235], [4.716, 5.544, 7.497], [0.492, 0.466, 10.792], [10.43, 6.488, 8.952], [6.643, 5.344, 5.835], [5.637, 10.237, 8.758], [2.336, 6.854, 8.152], [2.965, 3.714, 7.378], [6.07, 1.26, 8.389], [8.949, 1.018, 12.424], [5.115, 6.759, 14.107], [10.417, 3.417, 6.446], [4.815, 8.59, 6.439], [9.206, 7.463, 11.518], [9.85, 0.458, 8.478], [8.23, 6.676, 10.488], [9.614, 8.819, 10.676], [3.829, 2.481, 11.671], [2.039, 7.436, 10.712], [3.967, 4.629, 5.172], [7.546, 1.38, 7.742], [0.984, 8.976, 9.044], [7.519, 8.686, 13.859], [3.644, 0.997, 6.654], [3.87, 9.921, 6.224], [9.304, 4.615, 6.215], [6.376, 1.782, 12.138], [1.226, 3.705, 5.463], [9.054, 5.758, 9.429], [0.046, 0.424, 12.335], [8.76, 9.914, 6.396], [3.258, 1.998, 5.407], [10.378, 9.934, 9.668], [1.845, 1.938, 15.865], [5.754, 2.212, 9.654], [9.151, 3.878, 12.784], [10.258, 6.262, 11.98], [2.073, 2.758, 8.33], [7.779, 2.059, 15.036], [2.728, 9.61, 21.794], [9.5, 2.498, 14.115], [7.968, 8.478, 19.962], [0.976, 8.496, 22.079], [0.308, 0.576, 18.828], [6.245, 9.353, 17.398], [3.009, 1.544, 18.155], [9.346, 2.522, 17.563], [10.371, 3.804, 15.2], [4.67, 3.106, 19.865], [4.116, 3.787, 16.992], [2.826, 3.242, 19.062], [2.588, 7.888, 19.065], [5.357, 10.642, 19.429], [9.726, 0.583, 23.182], [7.975, 4.68, 23.608], [4.474, 4.68, 23.615], [5.25, 5.567, 15.203], [7.978, 1.874, 23.557], [0.978, 9.934, 23.606], [4.398, 8.192, 19.844], [1.297, 7.388, 17.484], [2.915, 5.682, 18.65], [9.725, 9.61, 21.792], [7.975, 9.932, 23.608], [4.476, 7.123, 23.558], [2.727, 5.83, 23.184], [9.723, 1.833, 21.597], [2.728, 0.579, 23.184], [0.973, 7.124, 23.551], [7.92, 3.103, 19.966], [0.972, 1.876, 23.554], [9.664, 2.213, 19.504], [9.657, 9.501, 19.513], [6.185, 6.501, 18.099], [6.226, 0.581, 23.184], [2.728, 4.36, 21.793], [7.974, 3.245, 22.082], [2.786, 9.62, 17.953], [6.222, 4.361, 21.794], [2.728, 1.833, 21.602], [4.476, 9.931, 23.611], [4.583, 5.797, 17.184], [6.221, 7.084, 21.602], [0.31, 7.728, 15.136], [6.224, 9.612, 21.792], [0.974, 3.146, 19.909], [9.726, 7.082, 21.598], [7.975, 8.496, 22.082], [6.224, 5.829, 23.186], [2.311, 7.701, 15.61], [6.102, 1.717, 17.466], [1.43, 0.487, 17.144], [8.268, 0.628, 19.246], [4.616, 10.605, 17.584], [0.979, 4.682, 23.608], [2.727, 7.083, 21.6], [4.479, 1.874, 23.56], [4.43, 0.695, 15.58], [7.977, 7.121, 23.552], [2.849, 0.98, 14.262], [6.214, 8.25, 19.076], [9.727, 4.358, 21.793], [4.476, 8.493, 22.083], [0.978, 3.244, 22.08], [9.727, 5.83, 23.181], [0.92, 8.547, 19.936], [6.306, 1.872, 19.546], [3.538, 2.966, 14.407], [4.475, 3.243, 22.084], [6.224, 1.835, 21.6], [0.07, 9.533, 13.097], [2.386, 5.541, 15.887], [-0.313, 10.898, 15.862], [10.427, 9.452, 14.828], [9.28, 7.182, 16.577], [3.667, 7.533, 14.078], [5.561, 2.676, 15.463], [8.339, 7.798, 12.821], [1.471, 5.615, 17.501], [9.324, 8.978, 17.678], [2.625, 3.62, 15.856], [1.539, 3.787, 17.429], [3.231, 10.305, 12.774], [8.126, 0.442, 16.823], [-0.352, 5.395, 17.494], [-0.198, 3.758, 16.901], [3.301, 4.966, 11.71], [8.519, 9.077, 15.08], [3.708, 8.476, 11.724], [1.897, 9.767, 15.373]]}, "run_times": ["melt and quench of 2 cells with the learned potential PET-MAD, 64 runs (164 atoms): 2,429 to 6,359 s each on 4 vCPUs (AMD EPYC, Intel Xeon).", "r²SCAN relaxation in VASP, 128 runs (164 atoms): 1,006 to 4,947 s each on 16 vCPUs (AMD EPYC, Intel Xeon).", "HSE06 single point in VASP, 4 runs (164 atoms): 1,212 to 1,855 s each on 16 vCPUs (AMD EPYC)."]}